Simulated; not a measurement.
{"formula": "MnSiO3", "space_group": "C2/c", "property": "relaxed structure and ground state", "method": {"name": "B3LYP", "program": "dft", "in_general": "The crystal is relaxed with density functional theory in a plane-wave PAW code, using B3LYP, a hybrid functional that was fitted to molecules, with a fifth of exact exchange, with spin. DFT starts from a learned potential's guess (PET-MAD or PET-OMat) where that lies near the starting structure, and from the starting structure too where the guess goes far. A few collinear magnetic orders are tried wherever a moment survives, and the relaxation keeps the starting symmetry unless such an order lowers it. All this is at 0 K, for perfectly ordered crystals, without zero-point energy, spin–orbit coupling, a Hubbard U or long-range dispersion forces. Here r²SCAN relaxes each crystal first and searches its magnetic orders. B3LYP then relaxes it again on a coarser k-mesh, and its energy is corrected to the usual mesh by the change that r²SCAN shows between the two. In HSE06, where we tested it, that leaves an error of about 2 meV per atom in an insulator, and up to 20 in a metal. Where both functionals give a crystal no moments and a gap of over 0.15 eV, and r²SCAN shows that the coarser mesh displaces its structure, that is corrected in the same way."}, "structure": {"cell": {"a": 10.133, "b": 9.483, "c": 5.421, "beta": 111.09}, "sites": [["Mn", "4e", 0, 0.112, 0.25], ["Mn", "4e", 0, 0.7546, 0.25], ["Si", "8f", 0.2027, 0.4163, 0.2257], ["O", "8f", 0.123, 0.2672, 0.138], ["O", "8f", 0.1249, 0.0898, 0.6567], ["O", "8f", 0.1527, 0.4886, 0.453]], "relaxed_in": "B3LYP", "starting_structure": "a measured one from the Crystallography Open Database", "before_relaxation": {"space_group": "P2_1/c", "cell": {"a": 9.627, "b": 9.179, "c": 5.298, "beta": 103.29}, "sites": [["Mn", "4e", 0.2465, 0.0181, 0.4757], ["Mn", "4e", 0.249, 0.6507, 0.4809], ["Si", "4e", 0.0498, 0.1646, 0.805], ["Si", "4e", 0.4569, 0.1615, 0.2431], ["O", "4e", 0.1017, 0.2106, 0.1166], ["O", "4e", 0.1226, 0.659, 0.768], ["O", "4e", 0.1294, 0.0185, 0.7544], ["O", "4e", 0.3709, 0.6587, 0.1921], ["O", "4e", 0.3794, 0.0058, 0.2156], ["O", "4e", 0.3976, 0.2367, 0.4846]]}}, "values": {"volume_Å3_per_atom": 12.15, "density_g_per_cm3": 3.58, "formation_energy_eV_per_atom": -2.662, "band_gap_eV": 4.47, "least_direct_gap_eV": 4.47, "magnetic_order": "antiferromagnetic", "net_spin_moment_μB_per_formula_unit": 0.0, "largest_atomic_spin_moment_μB": 4.21}, "measured": ["The calculation began from the structure of COD 1544671 (Tokonami et al., Mineralogical Journal 9, 424, 1979)."], "notes_on_the_results": {"notes": ["Relaxed MnSiO₃: space group C2/c, 20 atoms in the primitive cell, 12.15 Å³ per atom, 3.58 g/cm³", "The crystal began in space group P2_1/c with 40 atoms in the primitive cell, and ended within 0.03 Å of this higher symmetry.", "Neighbours: Mn1 has 6 O (2 at 2.12, 2 at 2.15 and 2 at 2.45 Å) [MnO₆ octahedron, uneven bonds, angles 77 to 100°]. Mn2 has 4 O (2 at 2.03 and 2 at 2.12 Å) [MnO₄, with angles of 91, 92, 97 and 168°]. Si has 4 O at 1.61 to 1.65 Å [SiO₄ tetrahedron, angles 105 to 116°]. O1 has 1 Si at 1.61 Å and 2 Mn at 2.03 and 2.15 Å. O2 has 1 Si at 1.63 Å and 3 Mn (2 at 2.12 and 1 at 2.45 Å). O3 has 2 Si at 1.64 and 1.65 Å (145° apart). The shortest Mn–Mn distance is 2.99 Å, Mn–Si 3.11 Å and Si–Si 3.14 Å.", "DFT ends in this structure both from the starting structure and from a learned potential's guess. Those two relaxations were in r²SCAN, from whose result B3LYP went on.", "Formation energy: −2.662 eV per atom, from antiferromagnetic δ-Mn (space group Im-3m, not its usual form), Si (space group Fd-3m) and O₂ molecules.", "Magnetism: antiferromagnetic, with no net moment. Spins are opposed in all of the Mn1–Mn2 pairs at 2.99 Å and in all at 3.39 Å. The moments within atomic spheres, whose radii are about 0.4 of each atom's shortest bond and so grow with it, are Mn2 ±4.06, Mn1 ±4.21 μB. r²SCAN searched the magnetic orders from 63 collinear starts, and its best with opposed spins was then relaxed in B3LYP, as were parallel spins. In B3LYP it lies 30 meV per Mn below them. In r²SCAN itself, the best order with opposed spins lies 27 meV per Mn below parallel spins.", "r²SCAN had relaxed the crystal to 11.57 Å³ per atom.", "Band gap (B3LYP): 4.47 eV, direct. That is in the zone of the magnetic cell, which is twice as large as the crystal's primitive cell and folds its bands. On this structure r²SCAN's gap is 2.70 eV, and direct."]}, "run_times": {"this_calculation": ["The learned potential PET-OMat, first guess at the structure, which DFT may not use (40 atoms): 13 s on 4 vCPUs (Intel Xeon).", "r²SCAN single point, 20 runs (spin-polarised): from 29 s (40 atoms, 16 k-points, light settings) to 5.0 min (40 atoms, 84 k-points) on 4 vCPUs, summing to 22 min.", "r²SCAN single point, 51 runs (spin-polarised): from 6 s (40 atoms, 16 k-points, light settings) to 46 s (40 atoms, 54 k-points, light settings) on 16 vCPUs, summing to 13 min.", "r²SCAN single point, 3 runs (spin-polarised, light settings): from 3 s (80 atoms, 8 k-points) to 4 s (40 atoms, 54 k-points) on one H100 GPU, summing to 11 s.", "r²SCAN relaxation, 8 runs (40 atoms, spin-polarised): from 12 s (16 k-points, 5 steps) to 3.2 min (24 k-points, 17 steps) on 16 vCPUs, summing to 9.7 min.", "r²SCAN relaxation (40 atoms, 20 k-points, spin-polarised, 2 steps): 4 s on one H100 GPU.", "r²SCAN relaxation (40 atoms, 20 k-points, spin-polarised, 2 steps): 52 s on 4 vCPUs (Intel Xeon Platinum 8375C).", "B3LYP single point, 2 runs (40 atoms, 12 k-points, spin-polarised): 1.7 to 2.4 min each on 16 vCPUs (Intel Xeon).", "PBEsol+U single point, 2 runs (40 atoms, 6 k-points, spin-polarised): 10 to 16 s each on 4 vCPUs.", "B3LYP single point, 2 runs (40 atoms, 12 k-points, spin-polarised): 4.7 to 7.0 min each on 16 vCPUs.", "B3LYP relaxation, 2 runs (40 atoms, 12 k-points, spin-polarised, 8 steps): 3.2 to 14 min each on 16 vCPUs.", "r²SCAN single point with band energies, 2 runs (40 atoms, 84 k-points, spin-polarised): 79 s (bands at 20 k-points) and 2.4 min (bands at 80 k-points) on 16 vCPUs.", "B3LYP single point with band energies (40 atoms, 16 k-points, bands at 1 k-point, spin-polarised): 1.8 min on 16 vCPUs (AMD EPYC).", "Together these used 18 vCPU-hours and 15 s of an H100."]}}